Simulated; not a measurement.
{"formula": "CrRhAsO6", "space_group": "P-31c", "property": "Bader charges", "method": {"name": "r²SCAN+U (U = 1 eV on Cr), with Bader's analysis of the density", "program": "our DFT code", "known_error": "In our tests on over 100 crystals, our DFT code's and VASP's mean charges of an element differed by 0.01 e in the median, and by about 0.3 e at most, in perchlorates, where our DFT code's match a calculation with all the electrons."}, "notes": ["A Bader charge is not an oxidation state: in a salt it's usually smaller, and in an alloy it also counts how the atoms share the space.", "Our own script averages the atoms' charges, and gives any maximum of the density on a bond between two like atoms of a non-metal or metalloid to those atoms.", "Electrons between the atoms, as in an electride, count as an atom's unless the density has a maximum there.", "The remaining notes are on the crystal's structure and ground state.", "r²SCAN+U can choose the wrong magnetic order, or give one to a crystal that really has none."], "caution": "The crystal's structure or ground state is in some doubt; see the notes after the results.", "values": {"mean_charges_e": {"Cr": 1.96, "Rh": 1.64, "As": 2.86, "O": -1.08}, "mean_basin_volumes_Å3": {"Cr": 7.1, "Rh": 11.4, "As": 5.8, "O": 10.4}}, "structure": {"cell": {"a": 4.883, "c": 8.396}, "sites": [["Cr", "2c", "1/3", "2/3", 0.25], ["Rh", "2b", 0, 0, 0], ["As", "2d", "2/3", "1/3", 0.25], ["O", "12i", 0.0148, 0.3563, 0.6306]], "relaxed_in": "r²SCAN+U (U = 1 eV on Cr)", "starting_structure": "a calculated one from the Alexandria database"}, "ground_state": {"method": "r²SCAN+U", "program": "our DFT code", "energy_above_hull_meV_per_atom": 91, "magnetic_order": "ferromagnetic"}, "notes_on_the_results": {"notes": ["The remaining notes are on the crystal's structure and ground state.", "The Cr ions lie on a symmetry axis and, by a rough count from the net moment, may have their d level partly filled. Uniform strains that split it led to no clearly lower state, but no run started from a Jahn–Teller distortion that alternates from ion to ion. So r²SCAN+U could have missed a gap that needs such a distortion, or an order of the orbitals or charges.", "The crystal comes out as a metal with its U, which suits insulators: a U favours moments, and an order of charges or orbitals that would open a gap can be missed."]}, "run_times": {"this_property": ["Our DFT code, r²SCAN+U single point with Bader charges (18 atoms, 600 k-points, spin-polarised): 28 s on 16 vCPUs (Intel Xeon)."]}}